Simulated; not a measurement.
{"formula": "Fe(H2PO2)3", "space_group": "R-3", "property": "phonon spectrum", "method": {"name": "harmonic phonons by finite displacements in r²SCAN+rVV10", "program": "The DFT code for the forces and phonopy 4.13 for the interpolation, with our own scripts for the force constants and sums", "known_error": "In our tests of r²SCAN on magnetic insulators, mostly with a U, the highest optical frequency at Γ, without any longitudinal shift, was typically 1% from the measured one and at worst 35% (17 crystals), and the entropy, which lacks the spins' part, up to 22% too low (4)."}, "notes": ["The force constants are from frozen waves at 4 distinct wavevectors, on a superlattice that is at least 14 Å across.", "The LO–TO splitting is from Born charges and ε∞ found by perturbation theory with PBEsol+U, on the crystal as relaxed in PBEsol+U, with a U of 3.5 eV on Fe, so the longitudinal modes and the highest frequency are less sure than the rest.", "The sums over the modes are given whether or not the crystal survives to each temperature, and leave out anharmonicity, thermal expansion and the spins' part.", "The forces are those of its calculated ferrimagnetic order at 0 K.", "An instability between the calculated wavevectors could be missed, as could a weak one to a uniform strain.", "The Debye temperature is that of a Debye spectrum with the same mean frequency, and can lie far from the usual one, which rests on the sound waves.", "The dispersion's lines are in the reciprocal axes of the conventional cell, and run from Γ up to the wave that doubles the primitive cell. A point with * is interpolated, which is least sure for the lowest branches, and can make a real mode imaginary. At ζ = 0 the longitudinal modes have their shift for that direction. Only the lowest and the highest modes are listed, and … stands for the rest.", "Wavevectors q are in the reciprocal axes of the conventional cell. After ≡ comes the shortest equivalent one.", "The remaining notes are on the crystal's structure and ground state.", "Without a U, the gap in r²SCAN+rVV10 of a compound with moments on an open d shell can be several times too narrow.", "r²SCAN+rVV10 can choose the wrong magnetic order, or give one to a crystal that really has none."], "structure": {"cell": {"a": 10.761, "c": 9.707}, "sites": [["Fe", "3a", 0, 0, 0], ["Fe", "3b", 0, 0, 0.5], ["H", "18f", 0, 0.3409, 0.4187], ["H", "18f", 0.0698, 0.5049, 0.9046], ["P", "18f", 0.0129, 0.8057, 0.2461], ["O", "18f", 0.0432, 0.1702, 0.6182], ["O", "18f", 0.0538, 0.1739, 0.8839]], "relaxed_in": "r²SCAN+rVV10", "starting_structure": "a measured one from the Crystallography Open Database"}, "values": {"has_imaginary_modes": false, "highest_frequency_cm-1": 2509, "optical_frequencies_at_gamma_cm-1": [69, 69, 98, 98, 112, 117, 138, 138, 152, 160, 160, 168, 168, 178, 182, 215, 215, 217, 219, 219, 239, 244, 244, 253, 256, 256, 281, 281, 285, 323, 323, 330, 330, 352, 352, 354, 366, 368, 392, 445, 445, 454, 454, 459, 464, 790, 790, 798, 801, 809, 809, 940, 940, 949, 952, 957, 957, 1008, 1029, 1029, 1035, 1035, 1050, 1058, 1058, 1062, 1062, 1071, 1091, 1100, 1107, 1107, 1109, 1114, 1114, 1122, 1122, 1137, 1137, 1142, 1204, 2463, 2465, 2465, 2474, 2479, 2479, 2504, 2504, 2504, 2507, 2507, 2509], "frequencies_at_zone_boundary_cm-1": {"q = (1/2, 0, 1/2)": [50, 57, 63, 74, 95, 105, 111, 117, 117, 122, 132, 134, 151, 164, 172, 177, 183, 196, 201, 203, 210, 212, 219, 219, 241, 244, 246, 257, 272, 288, 295, 304, 306, 315, 332, 345, 350, 360, 368, 374, 384, 397, 445, 451, 453, 456, 465, 466, 790, 794, 801, 802, 808, 810, 941, 942, 946, 953, 957, 957, 1018, 1022, 1025, 1039, 1045, 1049, 1058, 1059, 1060, 1064, 1080, 1085, 1107, 1108, 1109, 1111, 1112, 1117, 1119, 1138, 1139, 1146, 1188, 1189, 2464, 2465, 2466, 2476, 2478, 2479, 2504, 2504, 2504, 2507, 2508, 2508], "q = (0, 1/2, 1) ≡ (1/2, 1/2, 0)": [51, 65, 71, 78, 79, 90, 92, 99, 125, 139, 143, 143, 147, 160, 168, 176, 186, 196, 196, 206, 211, 215, 224, 225, 233, 239, 246, 259, 267, 281, 284, 298, 311, 316, 340, 345, 351, 356, 367, 375, 385, 397, 439, 449, 454, 459, 468, 474, 790, 797, 801, 802, 807, 812, 940, 943, 948, 952, 955, 957, 1014, 1018, 1033, 1042, 1051, 1054, 1057, 1058, 1061, 1070, 1074, 1085, 1102, 1102, 1106, 1109, 1112, 1114, 1118, 1120, 1137, 1145, 1147, 1219, 2465, 2465, 2466, 2477, 2478, 2478, 2504, 2504, 2504, 2508, 2508, 2508], "q = (0, 0, 3/2) ≡ (0, 1, 1/2)": [68, 68, 69, 69, 108, 109, 112, 112, 117, 117, 126, 127, 173, 175, 175, 176, 182, 182, 198, 198, 212, 213, 213, 229, 229, 244, 244, 245, 265, 279, 296, 296, 317, 317, 350, 350, 352, 357, 360, 360, 390, 414, 448, 448, 456, 456, 460, 472, 794, 795, 795, 805, 812, 812, 938, 949, 949, 951, 951, 957, 1015, 1015, 1024, 1031, 1045, 1045, 1055, 1055, 1071, 1071, 1074, 1079, 1106, 1106, 1111, 1111, 1112, 1112, 1115, 1135, 1148, 1148, 1176, 1179, 2464, 2466, 2466, 2477, 2477, 2478, 2504, 2504, 2505, 2507, 2508, 2508]}, "dispersion_cm-1": {"(ζ, 0, 0)": {"ζ = 0": [0, 0, 0, 69, 69, 98, 98, 112, 117, 138, 139, 152, 160, 160, 168, 168, 178, 182, 215, 215, 217, 219, "…", 2504, 2504, 2504, 2507, 2508, 2509], "ζ = 3/4*": [55, 63, 70, 78, 86, 91, 92, 97, 130, 135, 140, 145, 148, 151, 173, "…", 2504, 2504, 2507, 2508, 2508], "ζ = 3/2": [51, 65, 71, 78, 79, 90, 92, 99, 125, 139, 143, 143, 147, 160, 168, "…", 2504, 2504, 2507, 2508, 2508]}, "(ζ, ζ, 0)": {"ζ = 0": [0, 0, 0, 69, 69, 98, 98, 112, 117, 138, 139, 152, 160, 160, 168, 168, 178, 182, 215, 215, 217, 219, "…", 2504, 2504, 2504, 2507, 2508, 2509], "ζ = 1/3*": [42, 59, 62, 75, 82, 87, 97, 100, 127, 134, 140, 145, 150, 163, 165, "…", 2504, 2504, 2504, 2507, 2508, 2508], "ζ = 1/2": [51, 65, 71, 78, 79, 90, 92, 99, 125, 139, 143, 143, 147, 160, 168, "…", 2504, 2504, 2507, 2508, 2508]}, "(0, 0, ζ)": {"ζ = 0": [0, 0, 0, 69, 69, 98, 98, 112, 117, 138, 138, 153, 160, 160, 168, 168, 178, 183, 215, 215, 217, 219, 219, 239, "…", 2479, 2479, 2504, 2504, 2504, 2507, 2507, 2509], "ζ = 3/4*": [67, 67, 78, 78, 82, 93, 100, 100, 128, 128, 130, 147, 158, 158, 165, 185, 185, 195, 198, 198, 209, 209, 210, "…", 2477, 2478, 2478, 2504, 2504, 2504, 2507, 2507, 2509], "ζ = 3/2": [68, 68, 69, 69, 108, 109, 112, 112, 117, 117, 126, 127, 173, 175, 175, 176, 183, 183, 198, 198, 212, 213, 213, "…", 2478, 2504, 2504, 2505, 2507, 2508, 2508]}}, "density_of_states": {"bin_width_cm-1": 200, "percent_of_modes": [19, 24, 7, 3, 10, 24, 1, 0, 0, 0, 0, 0, 12]}, "mean_frequency_cm-1": 817, "mean_frequency_by_element_cm-1": {"Fe": 240, "H": 1419, "P": 500, "O": 469}, "debye_temperature_of_the_mean_frequency_K": 1567, "widest_gap_cm-1": 1234, "branch_groups": [{"branches": 34, "range_cm-1": [0, 323], "kinetic_energy_percent": {"O": 52, "P": 30, "Fe": 12}}, {"branches": 8, "range_cm-1": [330, 414], "kinetic_energy_percent": {"O": 63, "Fe": 20}}, {"branches": 6, "range_cm-1": [439, 474], "kinetic_energy_percent": {"O": 64, "P": 28}}, {"branches": 6, "range_cm-1": [789, 812], "kinetic_energy_percent": {"H": 70, "P": 17, "O": 14}}, {"branches": 6, "range_cm-1": [938, 958], "kinetic_energy_percent": {"H": 94}}, {"branches": 12, "range_cm-1": [1008, 1091], "kinetic_energy_percent": {"O": 41, "H": 39, "P": 20}}, {"branches": 12, "range_cm-1": [1100, 1229], "kinetic_energy_percent": {"H": 56, "O": 29, "P": 15}}, {"branches": 3, "range_cm-1": [2463, 2468], "kinetic_energy_percent": {"H": 97}}, {"branches": 3, "range_cm-1": [2474, 2479], "kinetic_energy_percent": {"H": 97}}, {"branches": 6, "range_cm-1": [2504, 2509], "kinetic_energy_percent": {"H": 97}}], "zero_point_energy_meV_per_atom": 151.9, "vibrational_free_energy_meV_per_atom": {"50 K": 152, "100 K": 151, "200 K": 144, "298 K": 132, "600 K": 72, "1000 K": -50}, "vibrational_entropy_J_per_K_mol_atoms": {"50 K": 1.1, "100 K": 3.7, "200 K": 9.0, "298 K": 13.5, "600 K": 24.3, "1000 K": 34.4}, "isochoric_heat_capacity_J_per_K_mol_atoms": {"50 K": 2.2, "100 K": 5.6, "200 K": 9.8, "298 K": 12.6, "600 K": 18.1, "1000 K": 21.3}, "isochoric_specific_heat_at_298_K_J_per_g_K": 0.806, "mean_on_site_force_constant_N_per_m": {"Fe": 246, "H": 155, "P": 876, "O": 335}, "rms_displacement_along_one_axis_at_298_K_Å": {"Fe": 0.103, "H": 0.179, "P": 0.104, "O": 0.127}, "rms_displacement_along_one_axis_at_0_K_Å": {"Fe": 0.045, "H": 0.137, "P": 0.051, "O": 0.067}, "rms_displacement_by_axis_at_298_K_Å": {"Fe": {"c": 0.074, "perpendicular to c": 0.115}, "H": {"c": 0.186, "perpendicular to c": 0.175}, "P": {"c": 0.093, "perpendicular to c": 0.109}, "O": {"c": 0.103, "perpendicular to c": 0.138}}}, "ground_state": {"method": "r²SCAN+rVV10", "program": "dft", "energy_above_hull_meV_per_atom": 107, "magnetic_order": "ferrimagnetic"}, "notes_on_the_results": {"notes": ["The optical frequencies at Γ are without the shift of the longitudinal modes, which takes none above the highest.", "The zone's boundary is listed only where a wave doubles the cell. The softest mode there has 39% of its kinetic energy on O, 31% on P and 27% on Fe, and moves the atoms mostly perpendicular to c.", "The remaining notes are on the crystal's structure and ground state.", "Its volume ends 8% smaller than in the measured structure from which it began. The calculation leaves out thermal and zero-point expansion.", "Its opposed Fe moments are equal, as in an antiferromagnet, and it counts as ferrimagnetic only because no symmetry relates their sites."]}, "run_times": {"this_property": ["r²SCAN+rVV10 single point, 150 runs (spin-polarised): from 16 s (32 atoms, 128 k-points) to 2.2 min (64 atoms, 64 k-points) on 16 vCPUs (AMD EPYC), summing to 3.2 h.", "PBEsol+U single point (32 atoms, 54 k-points, spin-polarised): 12 s on 4 vCPUs (AMD EPYC).", "PBEsol+U relaxation, 2 runs (32 atoms, spin-polarised): 14 s (128 k-points, 2 steps) and 17 s (54 k-points, 9 steps) on 16 vCPUs (AMD EPYC).", "PBEsol+U single point with band energies, 2 runs (32 atoms, 128 k-points, spin-polarised): 9 s (bands at 18 k-points) and 27 s (bands at 32 k-points) on 16 vCPUs (AMD EPYC).", "PBEsol+U DFPT permittivity and Born charges with their ground state (32 atoms, 54 k-points, further k-points of its own for the field's response, spin-polarised): 40 s on 16 vCPUs (AMD EPYC).", "phonopy, phonon spectrum and thermal properties from given force constants (32 atoms): 9 s on 4 vCPUs (AMD EPYC).", "phonopy, phonon density of states from given force constants (32 atoms): 5 s on 4 vCPUs (AMD EPYC).", "phonopy, phonon dispersion from given force constants (32 atoms): 2 s on 4 vCPUs (AMD EPYC).", "Together these used 52 vCPU-hours."]}}